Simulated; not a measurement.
{"formula": "LiSrAlF6", "space_group": "P-31c", "property": "the elastic constants, and the bulk, shear and Young's moduli", "method": {"name": "small strains, starting from the crystal as relaxed in optB86b-vdW", "program": "VASP 6.6.1", "run_in": "optB86b-vdW", "as_run": ["VASP strained the relaxed crystal, in optB86b-vdW."], "in_general": "The cell is strained slightly along each independent direction, its atoms are relaxed, and the elastic constants are read from the stresses, in the ground state's own method and magnetic order. The moduli are Hill's means for a dense polycrystal at 0 K. They say how a perfect crystal gives at first, and nothing of when it yields or breaks. Our DFT code, VASP or ABINIT gives the forces and stresses, and our own scripts fit the constants to them. Outside our DFT code they also relax the atoms, and they correct VASP's stress for its cutoff."}, "notes": ["VASP strained the relaxed crystal, in optB86b-vdW."], "caution": "Some of these results are doubtful; see the notes after them.", "structure": {"cell": {"a": 5.1, "c": 10.261}, "sites": [["Li", "2c", "1/3", "2/3", 0.25], ["Sr", "2b", 0, 0, 0], ["Al", "2d", "2/3", "1/3", 0.25], ["F", "12i", 0.0285, 0.386, 0.6479]], "relaxed_in": "optB86b-vdW", "starting_structure": "a calculated one from the Materials Project"}, "values": {"bulk_modulus_in_GPa": null, "shear_modulus_in_GPa": null, "Young's_modulus_in_GPa": null}, "notes_on_the_results": {"notes": ["Stiffness: no reliable result. Two cells with opposite strains lie on average 0.07 meV per atom lower than they would if their stress were linear in the strain, so the stresses give no reliable elastic constants. That happens where the atoms are about to shift off their places, and any strain of that kind tips them.", "A linear fit to the stresses all the same gives, in GPa, C₁₁ = 105, C₁₂ = 39.7, C₁₃ = 46.8, C₃₃ = 98.4, C₄₄ = 44.5, C₁₅ = 19.8 (atoms relaxed under strains of about 1%, x along a and y in the plane of a and b). Hill's mean of those gives a bulk modulus of 63.9 GPa and a shear modulus of 31.5 GPa. These numbers may be far off, and don't count as results."]}, "run_times": {"this_calculation": ["The learned potential PET-OMat, finite-difference Hessian to precondition DFT's relaxation, 5 runs (18 atoms): 9 to 15 s each on 4 vCPUs (AMD EPYC), summing to 64 s.", "VASP, optB86b-vdW relaxation in a fixed cell for the elastic constants, 5 runs (18 atoms, 108 k-points): from 91 s (2 steps) to 3.7 min (3 steps) on 32 vCPUs, summing to 14 min.", "Together these used 7.8 vCPU-hours."]}}